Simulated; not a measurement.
{"subject": "Diffusion of one Ti adatom at an A step (with a square microfacet) of Al(111)", "series": ["Adatoms at an A step (with a square microfacet) of Al(111), in which the adatom changes", "Ti adatoms at an A step (with a square microfacet) of metals' close-packed faces, in which the substrate's metal changes"], "substrate": "The cell has Al₈₀ and one adatom, in 11.28 × 11.63 Å at 90°, and is 24.7 Å high. It was cut from the fcc crystal (a = 3.990 Å in r²SCAN+rVV10), with close-packed rows along x, and its lowest 40 atoms are held. The slab is the vicinal (3 2 2) face, whose straight steps have no kinks and lie only four or five rows apart. The clean slab was relaxed in each semilocal method, also from one random shake, which found nothing lower by over 0.02 eV. No other reconstruction was tried, whatever the real face does.", "method": {"r²SCAN+rVV10": "Plane-wave PAW in the DFT code, with a cutoff of 450 eV (the middle of a smooth one), 3 × 3 k-points centred on Γ, Gaussian smearing of 0.15 eV extrapolated to zero, and a dipole correction. Spin is collinear, with a free moment. Each site and saddle is converged to 0.03 eV/Å on DFT's own forces, and each saddle's DFT curvature along its path is negative or nearly zero, unless a doubt says otherwise. Forces had an SCF tolerance of 1e-6 eV an atom, which is looser than the default. Each energy had the default, and the program's search for lower electronic states.", "PBEsol": "Converged in the same way at its own lattice constant (+0.6%), with a cutoff of 420 eV. Its points began at r²SCAN+rVV10's, and it had no search of its own for other sites or paths.", "RPBE": "Converged in the same way at its own lattice constant (+1.9%), with a cutoff of 420 eV. Its points began at r²SCAN+rVV10's, and it had no search of its own for other sites or paths.", "search": "The learned potential PET-MAD-S v1.6.0 and then PET-OMat-S v1.0.0, corrected to this case's 51 r²SCAN+rVV10 points, proposed the structures. From 20 unlike places it found 6 sites and traced 5 paths between sites, and 2 exchanges with one surface atom, of which DFT followed the lowest if it came within about 0.6 eV of the hops. Every energy here is DFT's, but which sites a saddle joins, and the stability of each point in other directions, rest on that corrected potential.", "left_out": "The energies have no zero-point or thermal part, and no spin–orbit coupling. The cell is neutral, and the surface has no defects but those named."}, "known_errors": ["Against 5 measured barriers along steps, r²SCAN+rVV10's median error is 35% (0.27 eV), and against 10 measured Ehrlich–Schwoebel barriers it is 0.15 eV (120% of their mean size), with 0.68 eV the worst. PBEsol's are 39% and 136%, and RPBE's 30% and 98%. Always guessing the median measured value would err by 18% and 0.05 eV (44%), so both miss our marks. It was noticed afterwards that one measured descent probably counts from a trap at the step's brink. Counted so, r²SCAN+rVV10's median error falls to 0.10 eV (85%), which still misses. Real steps have kinks, at which descent can be easier. On flat faces, mostly of metals, r²SCAN+rVV10's barriers have a median error of 26% against 87 measurements, which misses our mark of 20%.", "Against 26 measured adsorption energies of metal atoms, nearly all on metals, r²SCAN+rVV10's median error is 26% (0.53 eV; always guessing the measured median gives 15%), and it binds too strongly in 21. That misses our mark of 10%.", "A harder search from other starts, begun on another potential, was made for 7 random cases of this sort (1 slower one had not ended, and may do worse). It changed none of 27 barriers by over 0.03 eV, and 1 more had a value in only one of the searches. Rearranged structures are only met by chance, and it met one over 0.1 eV below the usual search's lowest in none of those cases.", "In 4 random cases at steps, one more layer with a finer k-mesh and more vacuum changed barriers by a mean of 0.02 eV (4% of their mean size) and at most 0.05 eV, and adsorption energies by a mean of 0.01 eV (1% or less of their mean size) and at most 0.01 eV. It changed one case's Ehrlich–Schwoebel barriers by more, from +0.09 to -0.06 eV by a hop, and from -0.07 to -0.16 by exchange. Wider terraces weren't tried. "], "meanings": "An adsorption energy is from the clean slab and the free atom, and is negative where the atom binds. The terrace's hop runs along the step, between the first and second rows behind the edge's own. A barrier for descending counts from the lowest site at the brink, or from the terrace's if the brink has none. An Ehrlich–Schwoebel barrier is the descent's saddle less that of the terrace's hop. In an exchange the adatom takes the place of an atom of the edge, and pushes it out to the step's foot. Exchange on the terrace and along the foot isn't covered, though on some (100) faces it is the terrace's easier move.", "doubts": ["Some of these results are doubtful; see the notes after them."], "energies_eV": {"barrier for hopping on the terrace": {"r²SCAN+rVV10": 0.141, "PBEsol": 0.126, "RPBE": 0.152}, "barrier for hopping along the step's foot": {"r²SCAN+rVV10": 0.392, "PBEsol": 0.359, "RPBE": 0.344}, "barrier for descending by a hop": {"r²SCAN+rVV10": 0.744, "PBEsol": 1.021, "RPBE": 0.872}, "Ehrlich–Schwoebel barrier, by a hop": {"r²SCAN+rVV10": 0.545, "PBEsol": 0.81, "RPBE": 0.628}, "barrier for descending by exchange": {"r²SCAN+rVV10": 0.025, "PBEsol": 0.002, "RPBE": 0.014}, "Ehrlich–Schwoebel barrier, by exchange": {"r²SCAN+rVV10": -0.174, "PBEsol": -0.21, "RPBE": -0.229}, "energy at the step's foot, from the terrace": {"r²SCAN+rVV10": -1.22, "PBEsol": -1.236, "RPBE": -1.093}, "adsorption energy at the step's foot": {"r²SCAN+rVV10": -4.148, "PBEsol": -4.914, "RPBE": -4.043}, "adsorption energy in the rearranged structure": {"r²SCAN+rVV10": -5.02}}, "agreement_between_methods": ["The barrier for hopping along the step's foot spans 0.048 eV among these 3 methods, or 13% of their mean size.", "The adsorption energy at the step's foot spans 0.871 eV among these 3 methods, or 20% of their mean size.", "Of descent by a hop and descent by exchange, descent by exchange is lower in r²SCAN+rVV10, PBEsol and RPBE.", "They agree on the sign of each energy that more than one of them gives."], "rates_per_second": {"about": "At 25, 100, 250 and 400 °C, for crossing one copy of that saddle from the site that its barrier counts from, by transition-state theory with no tunnelling or recrossing. Every method takes r²SCAN+rVV10's prefactors, which treat the adatom alone, on a held slab, as a quantum harmonic oscillator. The prefactors haven't been checked against measurements, and an error of 0.1 eV in a barrier changes a rate 49-fold at 25 °C and 5.6-fold at 400 °C.", "hopping on the terrace": {"prefactor": "4.3e12, 4.3e12, 4.2e12, 4.2e12 (assumed to be that for hopping along the step's foot, so these rates may be tenfold off or more)", "note": "The barrier is under 3 kT from 250 °C in PBEsol, and from 400 °C in r²SCAN+rVV10 and RPBE. The motion is then no longer by separate hops, and the rate is only a scale.", "r²SCAN+rVV10": "1.8e10, 5.3e10, 1.9e11, 3.7e11", "PBEsol": "3.2e10, 8.5e10, 2.6e11, 4.8e11", "RPBE": "1.2e10, 3.8e10, 1.5e11, 3.1e11", "fastest_over_slowest": "2.8, 2.2, 1.8, 1.6"}, "hopping along the step's foot": {"prefactor": "4.3e12, 4.3e12, 4.2e12, 4.2e12 (from vibrations of 4.4, 5.3 and 5.5 THz at the site, and 5.0 and 6.1 THz across the saddle)", "r²SCAN+rVV10": "1.0e6, 2.2e7, 7.1e8, 4.9e9", "PBEsol": "3.7e6, 6.0e7, 1.5e9, 8.7e9", "RPBE": "6.6e6, 9.6e7, 2.1e9, 1.1e10", "fastest_over_slowest": "6.5, 4.4, 2.9, 2.3"}, "descending by a hop": {"prefactor": "4.2e12, 4.2e12, 4.1e12, 4.1e12 (from vibrations of 3.0, 4.4 and 5.8 THz at the site, and 3.8 and 4.9 THz across the saddle)", "r²SCAN+rVV10": "1.1e0, 3.7e2, 2.8e5, 1.1e7", "PBEsol": "2.3e-5, 6.8e-2, 6.0e2, 9.4e4", "RPBE": "7.7e-3, 7.0e0, 1.6e4, 1.2e6", "fastest_over_slowest": "4.8e4, 5.5e3, 4.7e2, 1.2e2"}, "descending by exchange": {"prefactor": "4.3e12, 4.3e12, 4.2e12, 4.2e12 (assumed to be that for hopping along the step's foot, so these rates may be tenfold off or more)", "note": "The barrier is under 3 kT from 25 °C in r²SCAN+rVV10, PBEsol and RPBE. The motion is then no longer by separate hops, and the rate is only a scale.", "r²SCAN+rVV10": "1.6e12, 2.0e12, 2.4e12, 2.7e12", "PBEsol": "4.0e12, 4.0e12, 4.1e12, 4.1e12", "RPBE": "2.5e12, 2.8e12, 3.1e12, 3.3e12", "fastest_over_slowest": "2.4, 2, 1.7, 1.5"}}, "sites_and_saddles_in_r²SCAN+rVV10": {"terrace site": {"nearest_neighbours_A": "1 Al at 2.59, 1 Al at 2.60, 1 Al at 2.81, 1 Al at 3.03", "distance_beyond_the_edge's_row_A": -3.42, "height_over_the_edge's_row_A": 1.92, "most_displaced_atom_of_the_slab": "Al, by 0.28 Å", "adatom's_Hirshfeld_moment_muB": 2.01, "cell's_moment_muB": 1.98, "change_in_the_work_function_eV": -0.56, "atoms_around_the_adatom_A": "Ti 0.00 0.00 0.00; Al -0.97 -1.57 -1.81; Al 0.63 1.09 -2.27; Al 1.89 -1.35 -1.58; Al -2.14 0.95 -1.92; Al 0.51 -3.79 -1.18; Al 3.43 1.01 -2.15"}, "saddle on the terrace": {"energy_over_the_terrace_site_eV": 0.141, "nearest_neighbours_A": "1 Al at 2.56, 1 Al at 2.72, 1 Al at 2.73", "distance_beyond_the_edge's_row_A": -4.19, "height_over_the_edge's_row_A": 1.97, "most_displaced_atom_of_the_slab": "Al, by 0.24 Å", "adatom's_Hirshfeld_moment_muB": 2.04, "cell's_moment_muB": 1.96, "change_in_the_work_function_eV": -0.55, "adatom's_rough_share_of_the_motion_along_the_path": 0.71, "atoms_around_the_adatom_A": "Ti 0.00 0.00 0.00; Al -1.17 0.25 -2.27; Al 1.81 0.21 -2.01; Al 0.41 -2.20 -1.56; Al 0.35 2.54 -2.33; Al -2.38 -2.09 -1.47"}, "site at the brink": {"energy_over_the_terrace_site_eV": -0.058, "nearest_neighbours_A": "1 Al at 2.59, 1 Al at 2.62, 1 Al at 2.84, 1 Al at 2.92", "distance_beyond_the_edge's_row_A": -1.0, "height_over_the_edge's_row_A": 1.86, "most_displaced_atom_of_the_slab": "Al, by 0.45 Å", "adatom's_Hirshfeld_moment_muB": 1.94, "cell's_moment_muB": 1.84, "change_in_the_work_function_eV": -0.66, "atoms_around_the_adatom_A": "Ti 0.00 0.00 0.00; Al 0.85 -1.75 -1.71; Al -0.83 1.11 -2.22; Al -2.03 -1.28 -1.51; Al 1.96 0.91 -1.97; Al 3.59 -1.37 -1.61"}, "saddle of the descent by a hop": {"energy_over_the_terrace_site_eV": 0.686, "nearest_neighbours_A": "2 Al at 2.66", "distance_beyond_the_edge's_row_A": 0.95, "height_over_the_edge's_row_A": 1.9, "most_displaced_atom_of_the_slab": "Al, by 0.16 Å", "adatom's_Hirshfeld_moment_muB": 2.45, "cell's_moment_muB": 2.37, "change_in_the_work_function_eV": -0.85, "adatom's_rough_share_of_the_motion_along_the_path": 0.95, "atoms_around_the_adatom_A": "Ti 0.00 0.00 0.00; Al -1.56 0.56 -2.09; Al 1.56 0.56 -2.08; Al 0.00 2.85 -2.49; Al 1.40 -1.61 -3.84; Al -1.40 -1.61 -3.85"}, "saddle of the descent by exchange": {"energy_over_the_terrace_site_eV": -0.033, "nearest_neighbours_A": "1 Al at 2.55, 1 Al at 2.68, 1 Al at 2.78, 1 Al at 2.95", "distance_beyond_the_edge's_row_A": -0.88, "height_over_the_edge's_row_A": 1.72, "most_displaced_atom_of_the_slab": "Al, by 0.74 Å", "adatom's_Hirshfeld_moment_muB": 1.91, "cell's_moment_muB": 1.76, "change_in_the_work_function_eV": -0.59, "adatom's_rough_share_of_the_motion_along_the_path": 0.42, "atoms_around_the_adatom_A": "Ti 0.00 0.00 0.00; Al -0.40 -1.91 -1.64; Al 1.20 1.27 -2.03; Al -1.59 1.18 -1.95; Al 2.37 -1.11 -1.36; Al -3.01 -1.11 -1.39; Al 1.14 -0.95 -3.89"}, "site at the step's foot": {"energy_over_the_terrace_site_eV": -1.22, "nearest_neighbours_A": "2 Al at 2.68, 2 Al at 2.73, 1 Al at 2.79", "distance_beyond_the_edge's_row_A": 2.36, "height_over_the_edge's_row_A": -0.11, "most_displaced_atom_of_the_slab": "Al, by 0.11 Å", "adatom's_Hirshfeld_moment_muB": 1.68, "cell's_moment_muB": 1.74, "change_in_the_work_function_eV": -0.31, "atoms_around_the_adatom_A": "Ti 0.00 0.00 0.00; Al 1.46 0.19 -2.24; Al -1.46 0.19 -2.24; Al 1.45 2.29 -0.34; Al -1.45 2.29 -0.34; Al 0.00 -2.22 -1.68; Al 0.00 2.59 -2.77; Al 2.82 -2.20 -1.72; Al -2.82 -2.20 -1.72"}, "saddle along the step's foot": {"energy_over_the_terrace_site_eV": -0.828, "nearest_neighbours_A": "1 Al at 2.53, 1 Al at 2.76, 2 Al at 2.77", "distance_beyond_the_edge's_row_A": 2.78, "height_over_the_edge's_row_A": -0.29, "most_displaced_atom_of_the_slab": "Al, by 0.39 Å", "adatom's_Hirshfeld_moment_muB": 1.71, "cell's_moment_muB": 1.87, "change_in_the_work_function_eV": -0.29, "adatom's_rough_share_of_the_motion_along_the_path": 0.74, "atoms_around_the_adatom_A": "Ti 0.00 0.00 0.00; Al 0.00 0.72 -2.43; Al 0.00 2.74 -0.33; Al 1.41 -1.80 -1.56; Al -1.41 -1.80 -1.56; Al 2.75 0.59 -1.91; Al -2.75 0.59 -1.91; Al -2.83 2.74 -0.23; Al 2.83 2.74 -0.23"}, "rearranged structure": {"energy_over_the_terrace_site_eV": -2.092, "nearest_neighbours_A": "1 Al at 2.71, 2 Al at 2.74, 1 Al at 2.76, 1 Al at 2.77, 1 Al at 2.78, 1 Al at 2.82, 1 Al at 2.87", "distance_beyond_the_edge's_row_A": 0.03, "height_over_the_edge's_row_A": -0.12, "most_displaced_atom_of_the_slab": "Al, by 2.73 Å, with its neighbours 1 Al at 2.65, 1 Al at 2.69, 1 Al at 2.70, 1 Al at 2.72, 1 Ti at 2.74 Å", "adatom's_Hirshfeld_moment_muB": 0.62, "cell's_moment_muB": 0.79, "change_in_the_work_function_eV": -0.04, "atoms_around_the_adatom_A": "Ti 0.00 0.00 0.00; Al -1.37 0.32 -2.32; Al 1.44 -2.29 0.43; Al 1.46 0.29 -2.31; Al -1.35 2.38 -0.36; Al 0.02 -2.10 -1.81; Al 1.45 2.35 -0.35; Al -2.81 0.09 0.12; Al 2.86 0.00 0.09; Al -2.74 -2.10 -1.64; Al 0.06 2.70 -2.79; Al 2.99 -2.13 -1.78"}}, "clean_surface": {"work_function_eV": {"r²SCAN+rVV10": 4.23, "PBEsol": 4.17, "RPBE": 4.04}}, "free_atom": {"moment_muB": {"r²SCAN+rVV10": 4.0, "PBEsol": 4.0, "RPBE": 3.7}, "note": "Each is that method's lowest state, while the real atom has 2 unpaired electrons (by ASE's table)."}, "notes_on_the_results": {"doubts": ["The search met a structure in which the atom has gone beneath the surface, or displaced or reacted with its atoms, and which is 0.87 eV lower in r²SCAN+rVV10. So any barriers are those of a metastable adatom. In r²SCAN+rVV10 that structure is the exchange's end."]}, "run_times": ["r²SCAN+rVV10 relaxation of a bulk metal in the DFT code (1 atoms): 7 s on 8 vCPUs (AMD EPYC).", "r²SCAN+rVV10 relaxation of a clean slab (80 atoms): 116 s on 16 vCPUs (AMD EPYC).", "search for sites and paths on the learned potential PET-MAD-S v1.6.0 (81 atoms): 524 s on 8 vCPUs (AMD EPYC).", "r²SCAN+rVV10 single points that steer the search in the DFT code, 13 runs (81 atoms): 78 to 260 s each on 16 vCPUs (AMD EPYC, AMD EPYC 9755, Intel Xeon).", "search for sites and paths on the learned potential PET-OMat-S v1.0.0, corrected to the DFT points so far, 6 runs (81 atoms): 145 to 394 s each on 8 vCPUs (AMD EPYC, Intel Xeon).", "r²SCAN+rVV10 points that settle a minimum, and its search for lower states, in the DFT code, 5 runs (81 atoms): 190 to 554 s each on 16 vCPUs (AMD EPYC, Intel Xeon).", "r²SCAN+rVV10 points that settle a saddle, and its search for lower states, in the DFT code, 6 runs (81 atoms): 579 to 1,513 s each on 16 vCPUs (Intel Xeon).", "r²SCAN+rVV10 single point of a clean slab, with the search for lower states, in the DFT code (80 atoms): 119 s on 16 vCPUs (AMD EPYC).", "r²SCAN+rVV10 states of a free atom in the DFT code (1 atoms): 146 s on 8 vCPUs (AMD EPYC).", "r²SCAN+rVV10 single points for the adatom's vibrations in the DFT code, 6 runs (81 atoms): 402 to 826 s each on 16 vCPUs (AMD EPYC 9755, Intel Xeon 6975P-C).", "PBEsol relaxation of a bulk metal in the DFT code (1 atoms): 5 s on 8 vCPUs (AMD EPYC).", "PBEsol relaxation of a clean slab, 2 runs (80 atoms): 12 to 68 s each on 16 vCPUs (AMD EPYC).", "PBEsol single point of a clean slab, with the search for lower states, in the DFT code (80 atoms): 74 s on 16 vCPUs (AMD EPYC).", "PBEsol states of a free atom in the DFT code (1 atoms): 24 s on 8 vCPUs (AMD EPYC).", "PBEsol points that settle a minimum, and its search for lower states, in the DFT code, 3 runs (81 atoms): 123 to 227 s each on 16 vCPUs (AMD EPYC, Intel Xeon).", "PBEsol points that settle a saddle, and its search for lower states, in the DFT code, 5 runs (81 atoms): 144 to 363 s each on 16 vCPUs (AMD EPYC, Intel Xeon).", "RPBE relaxation of a bulk metal in the DFT code (1 atoms): 6 s on 8 vCPUs (AMD EPYC).", "RPBE relaxation of a clean slab, 2 runs (80 atoms): 13 to 66 s each on 16 vCPUs (AMD EPYC).", "RPBE single point of a clean slab, with the search for lower states, in the DFT code (80 atoms): 107 s on 16 vCPUs (AMD EPYC).", "RPBE states of a free atom in the DFT code (1 atoms): 65 s on 8 vCPUs (AMD EPYC).", "RPBE points that settle a minimum, and its search for lower states, in the DFT code, 3 runs (81 atoms): 115 to 161 s each on 16 vCPUs (AMD EPYC).", "RPBE points that settle a saddle, and its search for lower states, in the DFT code, 5 runs (81 atoms): 200 to 927 s each on 16 vCPUs (AMD EPYC, Intel Xeon).", "PBEsol points that settle a minimum, and its search for lower states, in the DFT code (81 atoms): 26 s on one H100.", "RPBE points that settle a minimum, and its search for lower states, in the DFT code (81 atoms): 26 s on one H100."]}